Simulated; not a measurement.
{"formula": "Sr2Co2O5", "space_group": "Ima2", "property": "relaxed structure and ground state", "method": {"name": "revPBE", "program": "dft", "in_general": "The crystal is relaxed with density functional theory in a plane-wave PAW code, using revPBE, a GGA functional, with spin. DFT starts from a learned potential's guess (PET-MAD or PET-OMat) where that lies near the starting structure, and from the starting structure too where the guess goes far. A few collinear magnetic orders are tried wherever a moment survives, and the relaxation keeps the starting symmetry unless such an order lowers it. All this is at 0 K, for perfectly ordered crystals, without zero-point energy, spin–orbit coupling, a Hubbard U or long-range dispersion forces.", "caveats": ["The ground state's runs didn't search the filling of the open d or f shell, so a state of lower energy, perhaps with a gap, may have been missed."]}, "values": {"volume_Å3_per_atom": 13.7, "density_g_per_cm3": 5.02, "formation_energy_eV_per_atom": -1.666, "band_gap_eV": 0.0, "magnetic_order": "ferrimagnetic", "net_spin_moment_μB_per_formula_unit": 0.95, "largest_atomic_spin_moment_μB": 2.45}, "structure": {"cell": {"a": 16.471, "b": 5.515, "c": 5.431}, "sites": [["Sr", "8c", 0.1107, 0.0092, 0], ["Co", "4a", 0, 0, 0.4977], ["Co", "4b", 0.25, 0.5668, 0.0397], ["O", "4b", 0.25, 0.6123, 0.395], ["O", "8c", 0.0034, 0.7489, 0.2492], ["O", "8c", 0.1448, 0.0269, 0.4895]], "relaxed_in": "revPBE", "starting_structure": "a measured one from the Crystallography Open Database", "before_relaxation": {"space_group": "Ima2", "cell": {"a": 15.778, "b": 5.574, "c": 5.47}, "sites": [["Sr", "8c", 0.1116, 0.0102, 0], ["Co", "4a", 0, 0, 0.496], ["Co", "4b", 0.25, 0.563, 0.02], ["O", "4b", 0.25, 0.6284, 0.372], ["O", "8c", 0.0055, 0.7456, 0.249], ["O", "8c", 0.1425, 0.0376, 0.504]]}}, "measured": ["Measured at an unlisted temperature: a = 15.778 Å, b = 5.574 Å and c = 5.470 Å (Solid State Sciences 10, 1924, 2008; COD 1528661). The relaxed volume is 2.5% larger. In the measured cell, the relaxed fractional coordinates put every atom within 0.15 Å of its measured place."], "notes_on_the_results": {"notes": ["Relaxed Sr₂Co₂O₅: space group Ima2, 18 atoms in the primitive cell, 13.70 Å³ per atom, 5.02 g/cm³", "Neighbours: Sr has 9 O at 2.46 to 3.01 Å. Co1 has 6 O (2 at 1.93, 2 at 1.94 and 2 at 2.39 Å) [CoO₆ octahedron, uneven bonds]. Co2 has 4 O (2 at 1.83, 1 at 1.94 and 1 at 1.95 Å) [CoO₄, with angles of 101, 107 and 143°]. O1 has 2 Co at 1.94 and 1.95 Å (121° apart) and 2 Sr at 2.46 Å. O2 has 2 Co at 1.93 and 1.94 Å (177° apart) and 4 Sr (2 at 2.65 and 2 at 2.67 Å). O3 has 2 Co at 1.83 and 2.39 Å and 4 Sr at 2.62 to 3.01 Å. The shortest Sr–Co distance is 3.26 Å, Co–Co 3.38 Å and Sr–Sr 3.65 Å.", "Formation energy: −1.666 eV per atom, from fcc Sr (space group Fm-3m, ferromagnetic in revPBE, unlike the real metal), ferromagnetic hcp Co (space group P6_3/mmc) and O₂ molecules.", "Magnetism: ferrimagnetic, with a net moment of 0.95 μB per formula unit (μ₀M = 0.089 T). Spins are parallel out to 3.87 Å, and opposed in all of the Co1–Co2 pairs at 4.14 Å and in none of the Co2–Co2 pairs at 4.43 Å. The pairs that O bridges at over 140° are Co–O–Co at 3.87 Å (177°), all parallel; and Co–O–Co at 4.14 Å (158°), all opposed. The moments within atomic spheres, whose radii are about 0.4 of each atom's shortest bond and so grow with it, are Co1 −2.15, Co2 2.45, O1 0.33, O2 −0.17, O3 0.20 μB.", "This is the lowest state found from 11 collinear starts. On the structure relaxed from parallel spins, rougher runs with fewer k-points give the states these energies in meV per Co, by the share of pairs that are opposed: this order (none of Co2–Co2 at 3.41 Å, none of Co1–Co1 at 3.88 Å and all of Co1–Co2 at 4.13 Å), −98; all of Co2–Co2 at 3.41 Å, none of Co1–Co1 at 3.88 Å and half of Co1–Co2 at 4.13 Å, −76; none of Co2–Co2 at 3.41 Å, none of Co1–Co1 at 3.88 Å and half of Co1–Co2 at 4.13 Å, −52; all of Co2–Co2 at 3.41 Å, all of Co1–Co1 at 3.88 Å and all of Co1–Co2 at 4.13 Å, −4.0; parallel, 0. With each relaxed and with the full k-points, this state lies 102 meV per Co below parallel spins. The list leaves out further states, from −43 up.", "Band gap (revPBE): none, so it is a metal. The density of states at the Fermi level, averaged over about 0.1 eV, is 0.41 per eV per atom. Its spin polarisation is 77%, in favour of the majority spin."]}, "run_times": {"this_calculation": ["revPBE single point, 8 runs: from 19 s (18 atoms, 72 k-points, light settings) to 99 s (36 atoms, 36 k-points, spin-polarised, light settings) on 4 vCPUs, summing to 6.3 min.", "revPBE single point, 7 runs (spin-polarised): from 12 s (36 atoms, 36 k-points, light settings) to 34 s (18 atoms, 392 k-points) on 16 vCPUs (AMD EPYC), summing to 2.5 min.", "revPBE relaxation, 3 runs (18 atoms, 147 k-points, spin-polarised): from 21 s to 57 s (both of those: 7 steps) on 16 vCPUs, summing to 1.8 min.", "revPBE single point with band energies (18 atoms, 392 k-points, bands at 169 k-points, spin-polarised): 75 s on 16 vCPUs (AMD EPYC).", "Together these used 1.9 vCPU-hours."]}}